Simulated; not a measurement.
{"formula": "TlMnAs3S6", "space_group": "P31c", "property": "surface energy and band edges", "of": {"face": "(1 1 -2 0)", "terminations": ["S, with As at 0.41 Å, S at 0.51 Å, S (out of AsS) at 0.86 Å, As at 1.57 Å and TlMnS at 2.60 Å beneath it as cut", "S, with As (out of AsS) at 1.48 Å and S at 2.93 Å beneath it as cut"]}, "method": {"name": "r²SCAN on a slab, with HSE06 for the band edges that are marked so", "program": "dft", "known_error": "Magnets with a gap are untested, and on ten faces of other crystals ionisation energies were on average 0.8 eV too low in r²SCAN and 0.4 eV off in HSE06, and up to 1.7 and 1.1 too low."}, "notes": ["The slab was started in the crystal's magnetic order, and no other was tried at the face.", "The band edges are the crystal's own, and leave out the face's states in the gap, which either side may hold.", "The moments are sizes, for each element's outermost atoms, however deep those lie. Each is within a sphere whose radius is about 0.4 of its atom's shortest bond, so a change in that bond at the face changes the value by that alone.", "The cut isn't flat, but goes round some atoms.", "The cut breaks 10.9 Tl–S (3.20 to 3.64 Å) bonds per nm², for the two new faces together.", "The slab's two sides differ, so its energy and stress are their means, and any pair of numbers is in the order of the terminations.", "The slab's atoms weren't shaken in DFT, so any distortion that orders the orbitals at the face may have been missed. In our tests with a U on six faces whose ions have a choice of orbitals, shaking lowered two surface energies, by 12 and 23%.", "The slab is bare and stoichiometric. A learned potential (PET-OMat) chose its cut and starting positions, from which r²SCAN relaxed it, with its middle held. A reconstruction may have been missed.", "The remaining notes are on the crystal's structure and ground state.", "r²SCAN can choose the wrong magnetic order, or give one to a crystal that really has none."], "caution": "Some of these results are doubtful; see the notes after them.", "values": {"mean_surface_energy_J_per_m2": 0.14, "ionisation_energy_eV": [5.66, 6.03], "electron_affinity_eV": [4.06, 4.43], "ionisation_energy_hse06_eV": [6.28, 6.7], "electron_affinity_hse06_eV": [3.8, 4.22], "filled_surface_states_above_valence_top_eV": 0.44, "mean_tensile_surface_stress_averaged_over_directions_N_per_m": 0.1, "outer_atoms_move_out_from_slab_middle_A": [{"S": 0.1}, {"S": -0.05}], "moment_within_spheres_of_topmost_atoms_μB": [{"Mn": 4.33}, {"Mn": 4.27}], "their_moment_within_spheres_in_the_crystal_μB": [{"Mn": 4.34}, {"Mn": 4.34}]}, "structure": {"cell": {"a": 9.848, "c": 6.467}, "sites": [["Tl", "2b", "1/3", "2/3", 0], ["Mn", "2a", 0, 0, 0.2302], ["As", "6c", 0.0784, 0.3686, 0.4336], ["S", "6c", 0.0344, 0.4966, 0.7033], ["S", "6c", 0.1163, 0.2402, 0.9823]], "relaxed_in": "r²SCAN", "starting_structure": "a measured one from the Crystallography Open Database", "slab": {"atoms": 132, "thickness_A": 29.5, "surface_cell": {"a": 6.47, "b": 17.05, "gamma": 90.0}}}, "ground_state": {"method": "r²SCAN", "program": "dft", "energy_above_hull_meV_per_atom": 4, "magnetic_order": "antiferromagnetic"}, "notes_on_the_results": {"notes": ["The face is weakly bound and r²SCAN lacks long-range dispersion forces, so its surface energy may be too low.", "The values leave out spin–orbit coupling, which takes the crystal's gap from 1.60 to 1.57 eV, and can move both band edges.", "The remaining notes are on the crystal's structure and ground state.", "Without a U, the gap in r²SCAN of a compound with moments on an open d shell can be several times too narrow."]}, "run_times": {"this_property": ["The learned potential PET-OMat, first guess at the structure, which DFT may not use (44 atoms): 8 s on 4 vCPUs (Intel Xeon).", "The learned potential PET-OMat, screening and relaxations of candidate slabs, 4 runs: from 79 s (at most 96 atoms, 1 face) to 6.3 min (at most 200 atoms, 6 faces) on 16 vCPUs (AMD EPYC), summing to 15 min.", "r²SCAN relaxation in a fixed cell, 6 runs (spin-polarised, cell with vacuum): from 46 s (44 atoms, 6 k-points, 6 steps) to 13 min (132 atoms, 4 k-points, 8 steps) on 16 vCPUs, summing to 27 min.", "r²SCAN single point, 15 runs (spin-polarised): from 12 s (44 atoms, 4 k-points, cell with vacuum) to 6.6 min (88 atoms, 10 k-points, cell with vacuum) on 16 vCPUs, summing to 41 min.", "r²SCAN single point with band energies, 4 runs (spin-polarised): from 18 s (44 atoms, 8 k-points, bands at 1 k-point) to 22 min (132 atoms, 10 k-points, bands at 11 k-points, cell with vacuum) on 16 vCPUs, summing to 37 min.", "HSE06 single point with band energies (44 atoms, 6 k-points, bands at 4 k-points, spin-polarised): 4.2 min on 32 vCPUs (Intel Xeon).", "HSE06 single point, 2 runs (spin-polarised, cell with vacuum): 4.1 min (44 atoms, 4 k-points) and 19 min (88 atoms, 3 k-points) on 16 vCPUs (Intel Xeon).", "Together these used 40 vCPU-hours.", "These runs were for 3 cuts of its faces together."]}}